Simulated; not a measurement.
{"formula": "La2HfO5", "space_group": "Cmcm", "property": "electronic permittivity and Born charges", "method": {"name": "HSE06 perturbation theory, with the ions held, on the structure from r²SCAN", "program": "dft", "known_error": "In our tests of HSE06 on 19 crystals without moments, the electronic permittivity was typically 2% from the measured one, and at worst 35% too low."}, "notes": ["The indices and the reflectance, at normal incidence, hold well below the gap and above the vibrations, and the polarisability is by Clausius and Mossotti's relation. A single permittivity is a mean over directions, and the single index and the reflectance follow from the mean electronic permittivity. The principal indices are listed lowest first, and the birefringence is their spread.", "Tensors have x along a and y in the plane of a and b, and a Born tensor is that of the atom at its site's listed position, with a row for each direction of the field. An element's sites are numbered in the structure's order.", "The structure's stability wasn't tested in HSE06.", "The values leave out spin–orbit coupling.", "The remaining notes are on the crystal's structure and ground state.", "The gap in r²SCAN is typically 20 to 30% too narrow, by our tests."], "caution": "The crystal's structure or ground state is in some doubt; see the notes after the results.", "values": {"electronic_permittivity": 3.55, "refractive_index": 1.88, "principal_refractive_indices": [1.859, 1.892, 1.9], "birefringence": 0.041, "reflectance_below_the_gap": 0.094, "electronic_polarisability_Å3_per_formula_unit": 15.4, "electronic_permittivity_tensor": [[3.46, 0, 0], [0, 3.61, 0], [0, 0, 3.58]], "born_charges_e": [{"site": "La", "mean": 3.91, "tensor": [[3.71, 0, 0], [0, 4.4, 0.19], [0, 0.25, 3.63]]}, {"site": "Hf", "mean": 4.99, "tensor": [[4.73, 0, 0], [0, 4.44, 0], [0, 0, 5.8]]}, {"site": "O1", "mean": -2.48, "tensor": [[-3.79, 0, 0], [0, -1.65, 0], [0, 0, -2.01]]}, {"site": "O2", "mean": -2.57, "tensor": [[-1.01, 0, 0], [0, -3.56, -0.64], [0, -0.83, -3.14]]}, {"site": "O3", "mean": -2.6, "tensor": [[-3.17, 0, 0], [0, -2.23, 0.38], [0, 0.39, -2.39]]}]}, "structure": {"cell": {"a": 4.194, "b": 12.028, "c": 11.141}, "sites": [["La", "8f", 0, 0.1386, 0.0719], ["Hf", "4c", 0, 0.8311, 0.25], ["O", "4c", 0, 0.2839, 0.25], ["O", "8f", 0, 0.0504, 0.6204], ["O", "8f", 0, 0.2807, 0.5966]], "relaxed_in": "r²SCAN", "starting_structure": "a calculated one from the Materials Project"}, "ground_state": {"method": "r²SCAN", "program": "dft", "energy_above_hull_meV_per_atom": 107, "magnetic_order": "none"}, "notes_on_the_results": {"notes": ["The remaining notes are on the crystal's structure and ground state.", "Another structure of this formula, one from the Materials Project in space group Pnma, lies 80 meV per atom below the crystal."]}, "run_times": {"this_property": ["HSE06 single point (16 atoms, 12 k-points): 17 s on 16 vCPUs (Intel Xeon).", "HSE06 DFPT permittivity and Born charges with their ground state (16 atoms, 12 k-points, further k-points of its own for the field's response): 74 s on 16 vCPUs (Intel Xeon).", "Together these used 24 vCPU-minutes."]}}